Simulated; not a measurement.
{"material": "amorphous Al₅₈Si₄₂ oxide", "family": "silicate glasses and oxynitrides", "design": {"base": "Al", "second": "Si", "second_percent": 42, "third": null, "third_percent": 0, "fourth": null, "fourth_percent": 0, "nitrogen": 0}, "nominal_atomic_percent": {"Al": 21.4, "O": 63.1, "Si": 15.5}, "method": "One cell of this glass, which learned potentials quenched from the melt and DFT then relaxed. One cell's values scatter about the glass's. Springs kept the hot anions from pairing. So fast a quench leaves more disorder than a real glass has, and the composition may really crystallise or unmix. VASP then calculated the cells in r²SCAN+rVV10 at one k-point, without spin. A learned potential proposes how the ions follow a strain or a field, and directions in which it slides are pinned. That can leave one cell's modulus a fifth too high. The moduli are Voigt's averages, an upper bound. Neighbours are counted within 1.32 times the cation's usual distance to its three nearest anions, and their means are over the cations. The mean bond length averages each kind of bond's median. The formation energy is from the elements' crystals and molecules, with no correction. The electrons' responses are plain r²SCAN's. The spectrum is of independent electrons on a finer mesh, with the empty bands raised by HSE06's shift. Tauc's line is fitted where α is 30,000 to 200,000 per cm, and no gap is given where it ends well below the cells' lowest transitions. The index is at 633 nm, from ε∞ in a finite field, with that spectrum's dispersion.", "check_against_measurements": {"summary": "Against measurements on dense films and bulk glasses of oxides and oxynitrides, this method's mean error, and its root-mean-square error in a change, were: density 1% low and 5% (45 cases); Young's modulus 18% low and 21% (29 cases); index 1% high and 3% (34 cases); dielectric constant κ 3% low and 37% (76 cases); Tauc gap 13% low and 23% (31 cases, and 1 with no value). Over amorphous materials of all sorts, they were 1% high and 2% for 50 bond lengths, and 1% high and 13% for 53 coordination numbers. No formation energy or thermal conductivity was compared.", "properties": {"density": {"bar": "met", "least_change_taken_as_resolved": "12%"}, "Young's modulus": {"bar": "missed, with an error in a change of 21% (23% among films), against a bar of 11% and 64% for predicting no change", "least_change_taken_as_resolved": "26%"}, "refractive index": {"bar": "missed, with an error in a change of 4.1% among films, against a bar of 3.5% and 19% for predicting no change", "least_change_taken_as_resolved": "7%"}, "dielectric constant κ": {"bar": "missed, with an error in a change of 37% (45% among films), against a bar of 15% and 90% for predicting no change", "least_change_taken_as_resolved": "45%"}, "Tauc gap": {"bar": "missed, with an error in a change of 23%, against a bar of 9% and 39% for predicting no change", "least_change_taken_as_resolved": "26%"}, "mean bond length": {"bar": "missed, with an error in a change of 2.7% among films, against a bar of 2% and 22% for predicting no change", "least_change_taken_as_resolved": "4%"}, "mean coordination number": {"bar": "missed, with an error in a change of 13% (15% among films), against a bar of 10% and 69% for predicting no change", "least_change_taken_as_resolved": "17%"}}}, "atoms_in_the_cell": {"Al": 22, "O": 65, "Si": 16}, "density_g_per_cm3": 2.749, "mean_coordination": 4.395, "mean_bond_length_angstrom": 1.743, "formation_energy_ev_per_atom": -3.044, "static_dielectric_constant": 6.446, "refractive_index": 1.587, "tauc_gap_ev": 6.032, "electronic_dielectric_constant": 2.487, "hse06_gap_between_levels_at_gamma_ev": 5.87, "failures": ["It gave no elastic constants. They came out unstable, which this method's noise can cause."], "structure_from_the_learned_potential": {"cubic_cell_side_angstrom": 10.811, "positions_angstrom": {"Al": [[2.939, 1.528, 1.263], [1.624, 8.499, 8.378], [6.097, 0.272, 2.344], [10.069, 2.141, 8.518], [6.858, 2.075, 5.04], [5.715, 5.835, 1.262], [0.334, 3.384, 5.438], [10.635, 8.503, 4.179], [5.451, 6.796, 9.524], [6.418, 3.666, 10.624], [4.938, 2.829, 2.632], [8.635, 10.574, 1.425], [7.293, 8.414, 2.764], [7.533, 9.16, 8.359], [8.973, 3.98, 7.216], [8.975, 3.94, 1.73], [0.597, 10.748, 1.796], [8.526, 10.095, 4.666], [9.417, 4.981, 10.199], [2.526, 9.329, 2.975], [5.78, 0.524, 10.485], [2.697, 3.473, 4.075]], "O": [[7.469, 4.95, 7.371], [7.196, 6.858, 1.414], [9.056, 5.065, 3.014], [10.503, 4.071, 0.675], [9.653, 1.912, 10.248], [4.742, 9.888, 10.511], [1.059, 9.524, 9.684], [5.33, 6.113, 2.929], [5.893, 5.274, 10.241], [9.202, 6.654, 10.487], [0.753, 9.192, 2.856], [5.863, 1.63, 3.614], [0.209, 8.77, 7.35], [2.247, 5.758, 6.685], [1.4, 4.648, 4.502], [8.934, 8.495, 3.809], [8.446, 1.169, 4.779], [0.98, 1.7, 1.112], [7.154, 0.507, 0.805], [7.552, 10.337, 3.102], [3.263, 2.335, 10.529], [7.453, 3.682, 4.739], [10.222, 10.021, 5.329], [10.231, 0.263, 8.238], [4.849, 7.263, 0.323], [0.973, 2.716, 9.461], [3.236, 6.408, 4.377], [2.92, 4.455, 8.899], [1.893, 6.911, 8.979], [2.362, 0.09, 2.129], [6.882, 7.569, 7.04], [5.133, 9.298, 6.391], [7.692, 9.718, 6.283], [4.392, 4.025, 4.142], [7.899, 6.225, 5.093], [9.891, 0.335, 2.712], [2.134, 2.591, 5.488], [3.095, 9.234, 4.587], [8.302, 8.86, 1.143], [3.121, 2.721, 2.57], [5.673, 9.284, 2.017], [6.416, 8.28, 4.337], [8.301, 2.324, 7.962], [10.707, 2.464, 4.025], [6.228, 1.757, 6.655], [8.067, 4.135, 0.231], [1.266, 0.433, 6.561], [6.118, 2.197, 9.556], [2.832, 9.115, 7.307], [8.58, 2.417, 2.395], [0.719, 7.203, 4.881], [9.712, 4.55, 5.616], [4.833, 1.212, 1.354], [9.017, 9.145, 9.283], [3.197, 8.496, 1.654], [3.726, 0.509, 5.953], [6.781, 0.016, 8.736], [10.185, 10.442, 0.411], [5.689, 3.899, 1.448], [9.801, 4.308, 8.706], [2.956, 2.022, 7.928], [10.536, 2.716, 6.927], [5.434, 5.828, 5.705], [4.382, 6.536, 8.223], [6.925, 7.903, 9.647]], "Si": [[2.878, 5.934, 8.196], [10.347, 9.986, 9.633], [3.606, 9.677, 6.039], [4.674, 5.667, 4.284], [0.054, 10.253, 6.827], [6.898, 6.032, 6.356], [0.136, 2.587, 0.081], [4.555, 8.787, 0.897], [2.538, 1.398, 6.515], [8.011, 7.599, 0.154], [2.602, 2.92, 9.211], [9.429, 1.684, 3.536], [8.534, 4.871, 4.502], [1.847, 6.126, 5.156], [6.47, 8.691, 5.842], [6.862, 1.582, 8.116]]}}, "structure_relaxed_by_dft": {"cubic_cell_side_angstrom": 10.796, "positions_angstrom": {"Al": [[2.928, 1.524, 1.268], [1.617, 8.487, 8.383], [6.083, 0.273, 2.34], [10.06, 2.149, 8.51], [6.848, 2.083, 5.029], [5.711, 5.825, 1.26], [0.343, 3.38, 5.432], [10.613, 8.488, 4.175], [5.442, 6.785, 9.51], [6.41, 3.659, 10.606], [4.933, 2.82, 2.622], [8.618, 10.571, 1.427], [7.288, 8.402, 2.755], [7.515, 9.146, 8.34], [8.975, 3.968, 7.202], [8.961, 3.943, 1.725], [0.596, 10.722, 1.799], [8.515, 10.087, 4.649], [9.415, 4.98, 10.178], [2.519, 9.305, 2.972], [5.758, 0.528, 10.472], [2.697, 3.472, 4.069]], "O": [[7.471, 4.934, 7.364], [7.189, 6.854, 1.412], [9.044, 5.074, 3.0], [10.49, 4.067, 0.674], [9.631, 1.901, 10.236], [4.721, 9.876, 10.492], [1.065, 9.533, 9.676], [5.333, 6.106, 2.926], [5.892, 5.266, 10.218], [9.194, 6.651, 10.463], [0.748, 9.177, 2.856], [5.854, 1.622, 3.611], [0.204, 8.754, 7.355], [2.229, 5.741, 6.683], [1.4, 4.643, 4.494], [8.917, 8.484, 3.792], [8.436, 1.176, 4.772], [0.976, 1.689, 1.117], [7.137, 0.51, 0.798], [7.541, 10.329, 3.092], [3.262, 2.322, 10.519], [7.434, 3.688, 4.711], [10.202, 9.996, 5.323], [10.227, 0.271, 8.225], [4.846, 7.249, 0.323], [0.969, 2.697, 9.45], [3.239, 6.401, 4.384], [2.911, 4.442, 8.888], [1.877, 6.897, 8.981], [2.363, 0.083, 2.134], [6.888, 7.568, 7.038], [5.119, 9.261, 6.398], [7.675, 9.715, 6.262], [4.395, 4.015, 4.138], [7.901, 6.227, 5.097], [9.878, 0.33, 2.72], [2.14, 2.59, 5.48], [3.079, 9.212, 4.588], [8.287, 8.859, 1.136], [3.116, 2.721, 2.565], [5.66, 9.273, 2.015], [6.4, 8.266, 4.322], [8.292, 2.313, 7.943], [10.707, 2.465, 4.014], [6.209, 1.77, 6.639], [8.062, 4.133, 0.221], [1.264, 0.43, 6.526], [6.104, 2.197, 9.537], [2.818, 9.102, 7.308], [8.577, 2.413, 2.381], [0.713, 7.194, 4.879], [9.702, 4.538, 5.601], [4.824, 1.216, 1.356], [8.997, 9.148, 9.267], [3.185, 8.466, 1.653], [3.732, 0.5, 5.94], [6.765, 0.01, 8.715], [10.168, 10.423, 0.421], [5.693, 3.897, 1.449], [9.796, 4.28, 8.698], [2.953, 2.0, 7.921], [10.525, 2.711, 6.914], [5.435, 5.826, 5.705], [4.367, 6.535, 8.212], [6.914, 7.892, 9.631]], "Si": [[2.864, 5.922, 8.191], [10.33, 9.986, 9.623], [3.598, 9.654, 6.038], [4.678, 5.658, 4.282], [0.056, 10.237, 6.819], [6.9, 6.026, 6.359], [0.129, 2.576, 0.087], [4.542, 8.772, 0.896], [2.542, 1.391, 6.501], [8.003, 7.597, 0.149], [2.598, 2.905, 9.2], [9.425, 1.688, 3.531], [8.524, 4.874, 4.49], [1.844, 6.118, 5.152], [6.458, 8.679, 5.827], [6.848, 1.577, 8.098]]}}, "run_times": ["melt and quench on the learned potential PET-MAD-S 1.6, 6 runs (100 to 103 atoms): 3,483 to 9,399 s each on 4 vCPUs (AMD EPYC, Intel Xeon).", "r²SCAN+rVV10 relaxation in VASP, 6 runs (100 to 103 atoms): 179 to 346 s each on 16 vCPUs (AMD EPYC, Intel Xeon).", "r²SCAN response to a field in VASP, 4 runs (103 atoms): 482 to 1,229 s each on 16 vCPUs (AMD EPYC, Intel Xeon).", "r²SCAN+rVV10 force constants in VASP, 4 runs (103 atoms): 331 to 470 s each on 16 vCPUs (AMD EPYC, Intel Xeon).", "r²SCAN+rVV10 elastic constants in VASP, 5 runs (100 to 103 atoms): 542 to 829 s each on 16 vCPUs (AMD EPYC, Intel Xeon).", "HSE06 levels in VASP, 4 runs (103 atoms): 75 to 97 s each on 16 vCPUs (AMD EPYC, Intel Xeon).", "r²SCAN optical spectrum in VASP, 4 runs (103 atoms): 328 to 676 s each on 16 vCPUs (AMD EPYC, Intel Xeon).", "r²SCAN+rVV10 elastic constants in VASP, with no result: 1,014 s on 16 vCPUs (AMD EPYC)."]}